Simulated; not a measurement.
{"material": "amorphous SiO₂/largely crystalline HfO₂ with an oxide layer of Mo, at 10.9×10¹⁴ cations/cm²", "family": "thinner and thicker dipole layers between amorphous silica and largely crystalline hafnia", "design": {"dopant": "Mo", "codopant": null, "share": 50, "cations": 12}, "added_cations_1e14_per_cm2": {"Mo": 10.88}, "method": "Learned potentials made this structure. NEP89 quenched the two films, and PET-MAD relaxed them, and then, with every mass set to 25 u, melted the middle of the stack at 5000 K, held it at 3200 K for 4.5 ps, cooled it to 1400 K in 9 ps and then to 100 K, and relaxed it. r²SCAN at 500 eV (PAW, Γ point, dipole correction) then relaxed it for up to 12 steps, towards 0.12 eV/Å. Atoms tagged 0 stayed where the potentials put them, and those tagged 2 moved as one body. The undoped stacks' and crystalline oxides' values were calculated beforehand in the DFT code, with the same PAW files. A threshold shift is the vacuum step of a blank, which is the same stack with a layer of HfO₂, less this stack's. The blank's layer has as many cations as this one. What HSE06 adds to the blank is taken from a blank with eight. No cell was tested for whether bonds still join the silica to the hafnia.", "check_against_measurements": "At this dose the method failed its check. With La, Al and Y, mean shifts from the blank were 0.37 V off, where predicting no shift gives 0.29, though the three came out in the measured order. From the stack with no layer, which wasn't the check's zero, they were 0.20 V off. The measured values were interpolated or scaled from other doses, and the other elements and quantities are unchecked at this one. No measured shift was compared for Mo.", "limits": "There is no silicon channel, gate metal or fixed charge, and the layer was put at the interface by hand. The potentials have no explicit long-range electrostatics. PET-MAD's energies favour large dipoles more than r²SCAN's do, so it probably exaggerates differences between layers. The slab's free faces can set its gap. The melt's height is fixed by an assumed volume for each oxide, which the added thickness mostly repeats.", "note": "This is one small glass. Its step scatters from glass to glass by 0.6 to 1.2 V, depending on the layer, so only the mean of many is a prediction. A state's shares are as the DFT code divides it among the atoms, and another division would give other shares.", "zero_of_the_shifts": "The blank only adds HfO₂ to HfO₂, which should shift nothing, yet its vacuum step lies 0.41 ± 0.05 V from that of the stack with no layer, for an unknown cause. So the zero of these shifts is unsure by about that much, and those from the blank were mostly more negative than the measured ones.", "threshold_shift_of_all_cells_V": {"mean": -0.455, "standard_error": 0.092, "cells": 126, "mean_from_the_stack_with_no_layer": -0.041}, "r2SCAN": {"vacuum_step_hafnia_less_silica_eV": -0.769, "slab_gap_eV": 1.752, "highest_filled_state_shares": {"O": 0.94, "Si": 0.0, "Hf": 0.06, "Mo": 0.0}, "lowest_empty_state_shares": {"O": 0.38, "Si": 0.02, "Hf": 0.01, "Mo": 0.59}, "threshold_shift_V": -1.509, "largest_force_left_eV_per_angstrom": 0.116, "dopants": {"Mo": {"effective_coordination_number": 4.0, "oxygen_bond_angstrom": 1.792, "share_of_its_oxygens_on_Si": 0.19, "share_of_its_oxygens_on_Hf": 0.44}}, "Si_O_Si_bridges": 43, "oxygens_on_one_Si": 10, "O_O_bonds": 0}, "structure_from_the_learned_potentials": {"cell_angstrom": [10.5, 10.5, 33.0], "elements": "O O O Si O O Si O O Si Si Si O O Si Si O Si O Si O Si Si Si O O Si O Si O O O Si Si O O Si O O Si O O Si O O O O O O O O O O Si O Si Si O O Si O O O O O O O O Si O O O O Hf Hf O O O O O O O O Hf Hf O O Hf O O O Hf O O O O Hf Hf O O O O Hf O Hf O O O Hf O Hf Hf O O O O O Hf Hf Hf O O O Hf Hf O O Hf O Hf O O O Hf O Hf O O O O Hf O Hf O O O O O O O O O O O O Mo O O O Mo Mo O O O O Mo O O O O Mo Mo O Mo Mo O O O O O O Mo O O O O Mo O O Mo O Mo", "tags": "011011110011110001000010000011011101011110111101000011001110011110001010212112212221211212111111112222111222212212111221122122111222221121122211111111111111111111111111111111111111111111111111", "positions_angstrom": [[9.99, 1.163, 5.367], [1.716, 8.785, 16.222], [3.334, 7.723, 14.419], [6.334, 0.602, 7.157], [10.012, 7.882, 9.273], [9.57, 5.655, 10.694], [0.302, 5.249, 14.101], [0.309, 10.136, 10.668], [8.33, 4.993, 7.86], [7.31, 4.896, 9.124], [1.116, 2.856, 8.829], [4.29, 8.779, 9.784], [8.135, 10.462, 10.79], [0.544, 3.618, 10.136], [10.016, 8.405, 7.748], [2.273, 7.023, 6.977], [2.165, 5.665, 6.079], [8.941, 7.045, 10.218], [5.89, 4.426, 8.443], [10.462, 2.546, 6.156], [2.137, 4.033, 8.148], [7.879, 7.685, 5.934], [4.028, 4.288, 11.919], [8.198, 4.75, 6.243], [9.816, 9.944, 7.247], [5.176, 10.099, 6.605], [4.969, 8.501, 6.827], [7.59, 0.715, 6.138], [6.736, 2.908, 11.288], [7.473, 6.443, 9.727], [8.616, 7.689, 7.371], [5.567, 3.816, 11.932], [0.438, 4.943, 11.074], [9.404, 9.708, 11.477], [2.608, 6.528, 8.502], [7.629, 3.797, 10.279], [9.007, 10.452, 5.922], [0.969, 1.739, 13.433], [3.737, 4.847, 10.423], [6.685, 0.149, 10.115], [2.635, 10.3, 14.251], [3.49, 7.952, 6.382], [3.304, 6.115, 14.359], [8.949, 8.117, 11.43], [6.155, 1.636, 10.486], [7.642, 8.053, 13.924], [8.546, 9.016, 5.17], [9.452, 9.963, 13.055], [6.987, 0.029, 8.522], [0.841, 7.789, 7.026], [8.214, 6.169, 5.4], [1.482, 3.083, 5.796], [3.848, 7.468, 10.622], [2.085, 8.774, 14.6], [6.249, 7.796, 6.089], [5.566, 3.624, 7.044], [2.957, 6.232, 10.051], [3.839, 5.506, 12.966], [1.814, 1.488, 9.369], [2.477, 4.132, 6.564], [10.492, 2.224, 7.739], [7.463, 2.352, 12.66], [5.455, 9.652, 10.516], [2.872, 9.607, 9.536], [2.775, 2.548, 15.04], [5.664, 2.043, 7.357], [4.088, 3.887, 6.416], [4.992, 8.235, 8.416], [1.818, 0.134, 10.266], [6.736, 4.058, 5.996], [1.569, 6.073, 10.848], [9.41, 3.754, 5.813], [3.464, 0.463, 25.816], [8.578, 3.948, 23.705], [2.051, 5.72, 26.301], [0.761, 7.467, 22.97], [2.596, 0.855, 18.133], [8.672, 2.221, 27.781], [8.674, 9.217, 27.782], [2.064, 0.594, 22.282], [0.936, 0.47, 26.016], [6.187, 3.971, 26.016], [0.614, 9.221, 27.828], [3.229, 5.814, 19.614], [9.968, 0.469, 27.408], [10.082, 5.376, 23.718], [1.484, 2.169, 20.252], [2.052, 9.219, 26.301], [9.989, 8.852, 20.729], [8.673, 5.721, 27.783], [1.996, 3.848, 22.301], [0.934, 5.603, 22.208], [4.269, 7.455, 19.222], [5.732, 8.963, 20.939], [9.841, 6.139, 21.134], [7.668, 1.387, 19.127], [3.149, 7.549, 23.296], [8.828, 10.494, 20.274], [8.715, 7.464, 25.824], [3.422, 9.217, 27.774], [8.716, 0.465, 25.825], [0.613, 2.22, 27.829], [0.871, 9.363, 22.15], [7.515, 9.178, 24.187], [8.758, 7.328, 19.949], [6.188, 0.472, 26.016], [3.462, 3.967, 25.818], [0.934, 3.97, 26.013], [4.715, 7.47, 27.403], [2.38, 5.721, 24.113], [7.304, 9.221, 26.309], [2.05, 2.221, 26.3], [9.975, 9.381, 23.703], [5.861, 2.22, 27.829], [2.824, 6.242, 21.546], [7.873, 7.734, 22.107], [10.056, 0.696, 21.803], [4.715, 0.469, 27.401], [9.968, 3.969, 27.407], [0.869, 2.185, 22.399], [5.017, 4.803, 23.058], [0.937, 7.469, 26.015], [6.188, 7.471, 26.018], [3.332, 3.946, 23.79], [4.715, 3.969, 27.402], [5.862, 5.719, 27.83], [9.976, 2.29, 23.815], [8.714, 0.523, 23.63], [7.669, 5.73, 24.189], [7.302, 2.221, 26.308], [3.42, 2.218, 27.771], [3.422, 5.721, 27.773], [0.615, 5.718, 27.828], [9.967, 7.469, 27.407], [2.298, 2.191, 24.216], [9.114, 7.349, 23.735], [3.464, 7.465, 25.816], [7.225, 3.775, 21.903], [6.803, 6.791, 19.56], [8.712, 3.968, 25.825], [7.303, 5.72, 26.31], [5.862, 9.222, 27.829], [3.48, 0.479, 23.684], [2.603, 0.468, 11.663], [0.865, 8.333, 13.714], [9.945, 2.978, 18.729], [4.811, 1.266, 13.551], [2.086, 6.489, 17.967], [7.066, 0.871, 15.143], [4.469, 2.396, 22.816], [5.186, 7.6, 23.206], [4.28, 5.522, 15.532], [9.404, 8.887, 15.758], [9.881, 3.612, 21.528], [3.112, 3.018, 12.354], [6.315, 1.963, 14.118], [5.248, 10.231, 23.285], [0.421, 4.558, 12.636], [2.433, 9.289, 24.222], [6.307, 8.872, 22.572], [9.294, 8.333, 14.165], [0.451, 1.315, 16.281], [5.845, 3.396, 15.105], [5.518, 2.524, 17.527], [7.622, 0.04, 21.949], [10.016, 4.341, 19.814], [7.746, 9.08, 19.345], [7.492, 2.215, 24.196], [10.447, 3.943, 15.091], [1.229, 4.953, 19.87], [2.606, 1.379, 13.248], [5.916, 8.195, 18.892], [1.601, 3.325, 17.466], [5.155, 4.388, 16.705], [1.16, 1.598, 18.629], [1.787, 8.922, 19.094], [6.521, 5.205, 17.164], [10.001, 7.596, 18.277], [2.753, 8.739, 21.823], [9.711, 6.376, 14.252], [5.392, 10.277, 18.614], [5.928, 1.419, 18.87], [6.091, 8.079, 17.229], [4.775, 4.585, 20.477], [8.808, 5.326, 19.029], [10.386, 0.371, 18.888], [1.186, 2.794, 15.829], [1.802, 5.587, 14.659], [5.328, 2.03, 20.418], [1.185, 8.009, 17.82], [4.02, 4.614, 18.056], [5.485, 3.616, 21.772]]}, "structure_after_r2SCAN": {"cell_angstrom": [10.5, 10.5, 33.0], "elements": "O O O Si O O Si O O Si Si Si O O Si Si O Si O Si O Si Si Si O O Si O Si O O O Si Si O O Si O O Si O O Si O O O O O O O O O O Si O Si Si O O Si O O O O O O O O Si O O O O Hf Hf O O O O O O O O Hf Hf O O Hf O O O Hf O O O O Hf Hf O O O O Hf O Hf O O O Hf O Hf Hf O O O O O Hf Hf Hf O O O Hf Hf O O Hf O Hf O O O Hf O Hf O O O O Hf O Hf O O O O O O O O O O O O Mo O O O Mo Mo O O O O Mo O O O O Mo Mo O Mo Mo O O O O O O Mo O O O O Mo O O Mo O Mo", "tags": "011011110011110001000010000011011101011110111101000011001110011110001010212112212221211212111111112222111222212212111221122122111222221121122211111111111111111111111111111111111111111111111111", "positions_angstrom": [[9.99, 1.163, 5.367], [2.086, 8.951, 16.211], [3.594, 7.771, 14.394], [6.334, 0.602, 7.157], [10.02, 7.843, 9.262], [9.603, 5.671, 10.794], [0.549, 5.284, 14.146], [0.378, 10.113, 10.634], [8.33, 4.993, 7.86], [7.31, 4.896, 9.124], [1.114, 2.868, 8.833], [4.341, 8.797, 9.802], [8.212, 10.475, 10.776], [0.552, 3.636, 10.147], [10.016, 8.405, 7.748], [2.273, 7.023, 6.977], [2.165, 5.665, 6.079], [8.967, 7.032, 10.249], [5.89, 4.426, 8.443], [10.462, 2.546, 6.156], [2.137, 4.033, 8.148], [7.879, 7.685, 5.934], [4.174, 4.347, 11.877], [8.198, 4.75, 6.243], [9.816, 9.944, 7.247], [5.176, 10.099, 6.605], [4.969, 8.501, 6.827], [7.59, 0.715, 6.138], [6.848, 2.903, 11.251], [7.498, 6.421, 9.761], [8.616, 7.689, 7.371], [5.705, 3.856, 11.856], [0.483, 4.945, 11.116], [9.479, 9.709, 11.461], [2.608, 6.528, 8.502], [7.722, 3.754, 10.199], [9.007, 10.452, 5.922], [1.218, 1.854, 13.715], [3.812, 4.887, 10.39], [6.748, 0.136, 10.123], [2.98, 10.366, 14.212], [3.49, 7.952, 6.382], [3.576, 6.164, 14.33], [8.974, 8.138, 11.427], [6.219, 1.617, 10.514], [7.92, 8.081, 14.076], [8.546, 9.016, 5.17], [9.61, 9.979, 13.029], [6.987, 0.029, 8.522], [0.841, 7.789, 7.026], [8.214, 6.169, 5.4], [1.482, 3.083, 5.796], [3.857, 7.495, 10.623], [2.391, 8.866, 14.587], [6.249, 7.796, 6.089], [5.566, 3.624, 7.044], [2.988, 6.25, 10.046], [4.077, 5.572, 12.92], [1.835, 1.514, 9.361], [2.477, 4.132, 6.564], [10.492, 2.224, 7.739], [7.634, 2.402, 12.608], [5.543, 9.616, 10.538], [2.962, 9.684, 9.588], [3.177, 2.614, 15.022], [5.664, 2.043, 7.357], [4.088, 3.887, 6.416], [4.992, 8.235, 8.416], [1.874, 0.187, 10.294], [6.736, 4.058, 5.996], [1.615, 6.066, 10.858], [9.41, 3.754, 5.813], [3.992, 0.739, 25.876], [9.069, 4.233, 23.77], [2.58, 5.996, 26.361], [1.273, 7.75, 23.014], [3.108, 1.129, 18.189], [9.2, 2.497, 27.84], [9.202, 9.493, 27.842], [2.558, 0.864, 22.35], [1.464, 0.746, 26.075], [6.716, 4.248, 26.076], [1.143, 9.497, 27.887], [3.754, 6.082, 19.671], [10.496, 0.746, 27.468], [10.567, 5.664, 23.716], [2.01, 2.457, 20.299], [2.581, 9.496, 26.361], [10.462, 9.118, 20.775], [9.201, 5.998, 27.843], [2.502, 4.123, 22.374], [1.459, 5.883, 22.246], [4.758, 7.744, 19.264], [6.245, 9.192, 20.993], [10.45, 6.435, 21.086], [8.149, 1.638, 19.167], [3.668, 7.82, 23.346], [9.329, 10.752, 20.322], [9.244, 7.74, 25.883], [3.95, 9.494, 27.834], [9.244, 0.741, 25.884], [1.142, 2.497, 27.888], [1.379, 9.632, 22.167], [8.036, 9.434, 24.237], [9.23, 7.572, 20.008], [6.716, 0.748, 26.075], [3.991, 4.243, 25.878], [1.463, 4.246, 26.073], [5.244, 7.746, 27.462], [2.898, 5.992, 24.168], [7.832, 9.497, 26.368], [2.579, 2.497, 26.36], [10.492, 9.665, 23.741], [6.39, 2.496, 27.889], [3.349, 6.524, 21.6], [8.394, 7.981, 22.158], [10.553, 0.982, 21.842], [5.243, 0.745, 27.461], [10.496, 4.245, 27.467], [1.377, 2.46, 22.442], [5.527, 5.093, 23.111], [1.466, 7.745, 26.074], [6.717, 7.748, 26.077], [3.85, 4.221, 23.849], [5.244, 4.246, 27.462], [6.391, 5.996, 27.89], [10.482, 2.576, 23.854], [9.227, 0.808, 23.677], [8.17, 6.004, 24.252], [7.831, 2.497, 26.367], [3.949, 2.494, 27.831], [3.951, 5.997, 27.832], [1.144, 5.995, 27.887], [10.496, 7.745, 27.467], [2.819, 2.464, 24.272], [9.629, 7.648, 23.797], [3.993, 7.742, 25.876], [7.735, 4.054, 21.98], [7.286, 7.043, 19.574], [9.241, 4.244, 25.884], [7.831, 5.997, 26.369], [6.39, 9.498, 27.889], [3.99, 0.752, 23.74], [2.582, 0.603, 11.705], [1.132, 8.475, 13.731], [10.508, 3.289, 18.712], [5.004, 1.383, 13.492], [2.605, 6.74, 17.996], [7.249, 0.903, 15.093], [4.969, 2.683, 22.842], [5.701, 7.886, 23.279], [4.564, 5.586, 15.497], [9.724, 9.036, 15.799], [10.396, 3.898, 21.536], [3.244, 3.099, 12.331], [6.522, 2.034, 14.094], [5.77, 10.529, 23.32], [0.537, 4.572, 12.682], [2.971, 9.563, 24.278], [6.81, 9.155, 22.627], [9.57, 8.414, 14.241], [0.896, 1.443, 16.432], [6.144, 3.484, 15.078], [5.997, 2.765, 17.541], [8.136, 0.292, 22.004], [10.553, 4.622, 19.841], [8.245, 9.339, 19.366], [8.003, 2.484, 24.25], [10.738, 4.023, 15.19], [1.796, 5.203, 19.898], [2.834, 1.48, 13.3], [6.413, 8.468, 18.926], [2.111, 3.512, 17.385], [5.556, 4.568, 16.686], [1.677, 1.888, 18.675], [2.262, 9.184, 19.11], [6.929, 5.452, 16.984], [10.493, 7.805, 18.339], [3.274, 9.021, 21.878], [10.03, 6.473, 14.326], [5.877, 10.539, 18.688], [6.412, 1.687, 18.913], [6.546, 8.345, 17.262], [5.316, 4.908, 20.522], [9.247, 5.541, 19.137], [10.908, 0.671, 19.005], [1.569, 2.888, 15.81], [2.086, 5.597, 14.614], [5.814, 2.341, 20.44], [1.663, 8.231, 17.862], [4.52, 4.861, 18.097], [5.992, 3.912, 21.82]]}, "run_times": ["melt and quench of 2 cells with the learned potential PET-MAD, 64 runs (192 atoms): 2,609 to 7,186 s each on 4 vCPUs (AMD EPYC, Intel Xeon).", "r²SCAN relaxation, 127 runs (192 atoms): 134 to 1,825 s each on 16 vCPUs (AMD EPYC, Intel Xeon).", "HSE06 single point, 4 runs (192 atoms): 673 to 874 s each on 16 vCPUs (AMD EPYC)."]}